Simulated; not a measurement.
{"step": "(CH3)2NNH2* → CH3N(CH2)NH2* + H*", "covered_by": "CO*, 8 in the cell, or 7.8 a nm²", "face": "Ir(111)", "about": "Part of a network of reactions for the thermal atomic layer deposition of Ir on itself. The slab was cut from the crystal at rev-vdW-DF2's lattice (a = 3.859 Å), and is 11.1 Å thick, with its lowest 67% of atoms held. In rev-vdW-DF2's tests of this slab with Cl, CO and an adatom, a finer k-mesh than the energies' moved an energy of adsorption by up to 0.02 eV (1.0%), a wider cell (where the site was the same) by 0.05 eV (2.3%), and more held layers by 0.06 eV (2.9%), where the percentages are of those energies' mean size.", "method": "Plane-wave PAW DFT in our DFT code. rev-vdW-DF2 made the structures and vibrations, from starts that learned potentials proposed, and r²SCAN+rVV10, optB88-vdW and RPBE are single points on those structures. optB88-vdW is close kin to rev-vdW-DF2, so their agreement shows little. RPBE has no dispersion, so it binds large fragments too weakly, to the slab and to each other. A star marks what is adsorbed. Energies are electronic, with no zero-point energy unless they say so. PET-MAD ran with D3 dispersion. The slab is Ir96, with its lowest 64 atoms held, in a cell of 1.03 nm² by 30 Å, with a dipole correction. Its k-mesh is 2×2 shifted for structures and 3×3 shifted for energies, which are extrapolated from a Gaussian smearing of 0.2 eV. Each energy had a search for lower electronic states. rev-vdW-DF2's also tested for a magnet, and the other methods have spin only where it found one. In a bond or a structure the slab's atoms are marked (s) and the layer's (l), and z is from the slab's highest atom under the layer alone. Atoms count as bonded within 1.22 times the sum of their covalent radii plus 0.1 Å, and hollows of different stacking aren't told apart. Wavenumbers are with the slab held still, so by the reduced mass the stretch of a bond to one of its atoms is too low, by up to about half where that atom is much the lighter. The layer is held still too, so the stretch of a heavy atom's bond to one of its light atoms can be several times too low. The layer's copies are spectators, and whatever the equation names is added to them. Every structure has that same count, which stay whole on the slab but are arranged anew, and its energy is taken against the layer alone, as its own search arranged it, which needn't be the lowest way. What is added can squeeze the spectators into the rest of a small cell, which can cost more than on a wide face at this coverage. Only a metal atom that is added, bare or in a complex, may bond to spectators, and not if one of its ligands is their like. Any other bond to one counts as another species, and so as another step. Whether such a layer would form, or last at a process's temperature, isn't tested here. Each reactant and product is at its lowest found, in a cell of its own with the whole layer.", "the_layer_alone_in_rev-vdW-DF2": {"copies_by_their_bonds": {"C to 1 Ir": 8}}, "search": "The learned potential PET-MAD began 18 scans and 40 guesses with the bonds half made, tried tops in 112 further arrangements of the spectators, and refined the lowest. DFT tried 3 of its lowest paths, and a lower one may exist. Moves between sites, of the spectators too, are taken to be faster than the step.", "known_errors": ["Against 15 barriers of small molecules on Ru, Rh, Ir and NiAl, derived from measurements (three are those of functionals that match molecular beams, one of them RPBE), the mean absolute error was 0.41 eV (46% of the mean size) in rev-vdW-DF2, 0.50 (55%) in r²SCAN+rVV10, 0.35 (39%) in optB88-vdW and 0.16 (18%) in RPBE. On average rev-vdW-DF2 put the 7 from the gas 0.56 eV (77%) too low, the 5 splittings on the surface 0.29 eV (31%) too low and the 3 recombinations 0.28 eV (22%) too high. In rev-vdW-DF2, 29 differences between them of over 0.2 eV (0.87 on average) were 58% off, and 86% had the right sign. So rev-vdW-DF2 missed our pass mark (0.2 eV and 25%, with differences under 50% off and 85% right in sign). RPBE met it. Trends between faces are barely tested. No measured case had a halogen, a precursor or a large ligand, or was on Mo or a silicide.", "That check is of clean faces. Among spectators only two values were checked, water's binding among O on Ru and CO's barrier to burning among O on Rh (with 0.44 of a layer, against the measured 0.5), and the mean absolute error was 0.18 eV (20% of the mean size) in rev-vdW-DF2, 0.33 (37%) in r²SCAN+rVV10, 0.18 (21%) in optB88-vdW and 0.27 (30%) in RPBE. These are too few for a pass.", "A lower arrangement may exist. A fragment that is no step's reactant has seldom had such a start.", "Of 161 random states and tops on covered faces, a search twice as long from another seed found one lower by over 0.1 eV for 29 (18%), by 1.12 eV at most, and only a higher one for 25. It found one for 1 of the 2 that had none.", "In 14 random cases with no spin in the narrower cells, VASP's r²SCAN+rVV10 gave the saddles' heights over their two ends within 0.008 eV of this program's on average (1.0% of their mean size), and 0.04 eV at worst."], "outcome": "The top is a saddle that was converged on DFT's forces, with a negative curvature along its mode. DFT relaxations from its two sides gave the structures before and after it. Those could stop at 0.05 eV/Å, so either may be a shelf and no true minimum.", "top_above_the_reactants_eV": {"covered": {"rev-vdW-DF2": 1.1, "r²SCAN+rVV10": 1.09, "optB88-vdW": 1.24, "RPBE": 1.31, "range": "0.22 eV, 19% of their mean size (0.15 eV without RPBE)"}, "clean": {"rev-vdW-DF2": 0.74, "r²SCAN+rVV10": 0.77, "optB88-vdW": 0.8, "RPBE": 0.68}}, "top_above_the_free_molecule_eV": {"covered": {"rev-vdW-DF2": -0.12, "r²SCAN+rVV10": -0.49, "optB88-vdW": 0.09, "RPBE": 2.34, "range": "2.83 eV, 372% of their mean size (0.58 eV without RPBE)", "signs": "differ"}, "clean": {"rev-vdW-DF2": -1.11, "r²SCAN+rVV10": -1.43, "optB88-vdW": -1.03, "RPBE": 0.22}}, "rise_of_the_top_from_the_clean_face_eV": {"rev-vdW-DF2": 0.99, "r²SCAN+rVV10": 0.94, "optB88-vdW": 1.12, "RPBE": 2.13, "range": "1.19 eV, 92% of their mean size (0.18 eV without RPBE)", "signs": "agree"}, "rates": {"about": "By transition-state theory, at kT/h over the highest in free energy of the top and the two sides, with no tunnelling, diffusion or count of equivalent paths. Where two fragments meet, a constant is per site, and is to be multiplied by both coverages. The adsorbate's atoms vibrate harmonically on a rigid slab, with imaginary modes and those under 50 cm⁻¹ raised to that, which understates the entropy of what is loosely bound. They leave out the layer's own vibrations and the entropy of its arrangements. The products apart have no energy here, so no rise to them is counted.", "°C": [200, 300, 400], "forward": {"rev-vdW-DF2_zero_point_change_to_the_top_eV": -0.15, "rev-vdW-DF2_prefactor_over_the_top_at_300_°C_per_s": "4.4e+12", "log10_rate_constant_per_s": {"rev-vdW-DF2": [2.5, 4.3, 5.6], "r²SCAN+rVV10": [2.6, 4.4, 5.7], "optB88-vdW": [1.0, 3.1, 4.5], "RPBE": [0.2, 2.5, 4.0], "range": [2.4, 1.9, 1.7], "range_without_RPBE": [1.6, 1.3, 1.2]}}, "from_the_gas": {"about": "Of an ideal gas that is trapped at every collision, and then either leaves or takes this step, on 15 sites a nm². It assumes a free way to where the path begins, which may be a ready hole in the layer, so the real chance may be orders of magnitude lower.", "collisions_per_site_and_s_at_10_Pa": [10000.0, 9500.0, 8700.0], "log10_chance_per_collision_if_the_way_in_is_free": {"rev-vdW-DF2": [-4.8, -4.9, -5.0], "r²SCAN+rVV10": [-0.9, -1.7, -2.2], "optB88-vdW": [-7.0, -6.8, -6.6], "RPBE": [-31.0, -26.6, -23.4], "range": [30.1, 24.9, 21.2], "range_without_RPBE": [6.1, 5.1, 4.4]}}}, "in_rev-vdW-DF2": {"apart": {"(CH3)2NNH2*": "N to 1 Ir (×2)", "H*": "H to 1 Ir"}, "along_the_path": {"before": {"eV_against_the_top_on_the_structures_mesh": -1.06, "parting_C1–H2_Å": 1.1, "bonded": "N to 1 Ir (×2)"}, "top": {"eV_against_the_top_on_the_structures_mesh": 0.0, "parting_C1–H2_Å": 1.5, "bonded": "C to 1 Ir; H to 1 Ir; N to 1 Ir (×2)"}, "after": {"eV_against_the_top_on_the_structures_mesh": -0.28, "parting_C1–H2_Å": 2.23, "bonded": "C to 1 Ir; H to 2 Ir; N to 1 Ir (×2)"}}, "at_the_top": {"bonds_to_the_slab_Å": {"C1–Ir(s)": [2.27], "H2–Ir(s)": [1.6], "N5–Ir(s)": [2.21], "N10–Ir(s)": [2.17]}, "own_bonds_Å": {"C1–N5": 1.48, "N5–C6": 1.49, "N5–N10": 1.48}, "bader_charge_e": 0.37, "bader_charges_e": {"C1": 0.18, "N5": -0.62, "C6": 0.27, "N10": -0.68}, "work_function_eV": {"the_layer_alone": 6.23, "with_it": 5.19}, "wavenumbers_cm-1": "686i 141 156 216 256 269 321 336 378 483 526 609 726 776 848 927 1006 1101 1119 1184 1218 1248 1304 1387 1406 1423 1431 1572 2178 2850 2933 3017 3026 3057 3104 3271", "to_the_nearest_spectators_Å": ["H11–O(l) 1.89", "H2–C(l) 2.37", "H2–C(l) 2.44"], "structure_Å": "C1 0.00 0.00 2.03; H2 0.27 1.35 1.46; H3 0.82 -0.72 2.11; H4 -0.03 0.59 2.97; N5 -1.27 -0.74 1.89; C6 -1.47 -1.72 2.99; H7 -1.46 -1.21 3.96; H8 -0.66 -2.46 2.94; H9 -2.43 -2.23 2.83; N10 -2.33 0.27 1.89; H11 -3.22 -0.17 2.20; H12 -2.10 1.01 2.58; Ir(s) 0.21 0.86 -0.07; Ir(s) -1.19 -1.46 -0.19; Ir(s) -2.52 0.87 -0.19; O(l) -5.06 -0.62 2.34; C(l) 1.63 3.26 1.79; C(l) -1.22 3.26 1.79"}}, "notes": ["In RPBE the reactant lies above the free molecule at this structure, so barriers and rates from that state mean little there."], "doubts": ["The barrier to getting through the layer from the gas has no estimate here, and may be what limits this step."], "run_times": ["a search for a fragment's layers with the learned potential PET-MAD (136 atoms): 3,047 s on 16 vCPUs (AMD EPYC).", "anneals by molecular dynamics, and relaxations with a learned potential, and not DFT (112 atoms): 83 s on one shared H100.", "relaxations with a learned potential, and not DFT (112 atoms): 2 s on one shared H100.", "rev-vdW-DF2 relaxation of a slab in our DFT code, 5 runs (112 atoms): 79 to 125 s each on 16 vCPUs (AMD EPYC).", "rev-vdW-DF2 single point on a slab in our DFT code, with a search for lower electronic states, 4 runs (112 to 124 atoms): 76 to 1,974 s each on 16 vCPUs (AMD EPYC, Intel Xeon).", "a search for a fragment's poses with the learned potential PET-MAD (108 atoms): 702 s on 16 vCPUs (AMD EPYC).", "a search for a step's saddles with the learned potential PET-MAD, 2 runs (108 to 124 atoms): 642 to 1,681 s each on 16 vCPUs (AMD EPYC).", "a search for a fragment's poses among spectators with the learned potential PET-MAD (124 atoms): 386 s on 16 vCPUs (AMD EPYC).", "rev-vdW-DF2 search for a saddle and its ends in our DFT code, with the learned potential PET-MAD choosing the steps (124 atoms): 1,073 s on 16 vCPUs (AMD EPYC).", "r²SCAN+rVV10 single point on a slab in our DFT code, with a search for lower electronic states, 2 runs (112 to 124 atoms): 306 to 402 s each on 16 vCPUs (AMD EPYC).", "optB88-vdW single point on a slab in our DFT code, with a search for lower electronic states, 2 runs (112 to 124 atoms): 125 to 344 s each on 16 vCPUs (Intel Xeon).", "RPBE single point on a slab in our DFT code, with a search for lower electronic states, 2 runs (112 to 124 atoms): 60 to 78 s each on 16 vCPUs (AMD EPYC).", "rev-vdW-DF2 force constants of an adsorbate by finite differences in our DFT code, 2 runs (124 atoms): 892 to 1,677 s each on 16 vCPUs (AMD EPYC, Intel Xeon)."]}